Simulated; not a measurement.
{"formula": "SrLa2PtO5", "space_group": "P4/mbm", "property": "orbital make-up of the electronic states", "method": {"name": "r²SCAN, with Löwdin's projections of the states", "program": "our DFT code", "known_error": "In our tests on 61 crystals, our DFT code and VASP agreed within 0.05 eV on a centre and 1 point on a share nine times in ten, but another choice of orbitals often changes a share by 10 to 60% of itself, and typically moves a centre by 0.1 eV, or by 0.3 for an early metal's d and 0.7 for a metal's p."}, "notes": ["Our DFT code projects the states on free atoms' orbitals, made orthogonal by Löwdin's method, and our own script averages over energy, so counts and shares are approximate.", "A shell's centre is the mean energy of the middle 80% of its filled states, over all its element's atoms, and its marks are the means around their 10% and 90% points. Its count includes its share of the bonds, so a formally empty shell has one too.", "What a shell has below the lowest energy that is counted, as in the 2s bands of N, O and F, is left out, so its count can be short.", "Energies are from the valence-band top, and states are counted down to −12 eV. A shell may have gaps between its marks, so its centre is a mean and needn't be a level. Weight in a distant band can pull a mark far out, and the centre too.", "The shares of the highest filled and the lowest empty state are means over any states that are degenerate with them. Those within 0.3 eV can differ, since a flatter band nearby can outweigh that state.", "The rest of the states lies in shells that aren't named, such as most elements' outer s, or in no orbital, as between the atoms. Most metals' empty p shells aren't projected on, so their neighbours' counts and shares take in part of that weight.", "The empty d shell of Sr is projected on for the shares, and not for the counts.", "The d shells of Sr and La are wide enough to take in part of the neighbours' states, so their weight in the filled states can be too high.", "The f shell of La is empty in the free atom, so its count is mixed in from other states, and its weight in the filled states depends much on the projection.", "r²SCAN puts the empty f levels of La too low, so their share of the lowest empty states can be too high.", "These states are calculated without spin–orbit coupling, which would split Pt 5d.", "The remaining notes are on the crystal's structure and ground state.", "In our tests on compounds of Rh, Ir, Pd, Pt or Au with oxygen or a halogen, the gap in r²SCAN was typically 30 to 50% narrower than HSE06's, which may itself be too wide.", "With spin–orbit coupling a gap in r²SCAN is usually too narrow, so it needn't be nearer the real one than the gap without."], "structure": {"cell": {"a": 6.852, "c": 5.877}, "sites": [["Sr", "2a", 0, 0, 0], ["La", "4h", 0.1739, 0.6739, 0.5], ["Pt", "2d", 0, 0.5, 0], ["O", "2b", 0, 0, 0.5], ["O", "8k", 0.3545, 0.8545, 0.242]], "relaxed_in": "r²SCAN", "starting_structure": "a calculated one from the Alexandria database"}, "values": {"filled_shells": {"La 5d": {"electrons_per_atom": 1.2, "centre_eV": -3.45, "lower_mark_eV": -5.5, "upper_mark_eV": -1.4}, "La 4f": {"electrons_per_atom": 0.3, "centre_eV": -2.39, "lower_mark_eV": -4.6, "upper_mark_eV": -0.5}, "Pt 5d": {"electrons_per_atom": 8.2, "centre_eV": -2.62, "lower_mark_eV": -5.6, "upper_mark_eV": -0.4}, "O 2p": {"electrons_per_atom": 4.9, "centre_eV": -3.1, "lower_mark_eV": -5.3, "upper_mark_eV": -1.0}}, "shares_within_0.3_eV_of_the_valence_band_top_percent": {"Pt 5d": 53, "O 2p": 39, "La 5d": 2, "Sr 4d": 2, "La 4f": 2, "the rest": 2}, "shares_within_0.3_eV_of_the_conduction_band_bottom_percent": {"La 5d": 35, "Pt 5d": 17, "La 4f": 15, "O 2p": 12, "Sr 4d": 12, "the rest": 10}, "shares_of_the_highest_filled_state_percent": {"Pt 5d": 54, "O 2p": 40, "Sr 4d": 4, "La 5d": 1, "the rest": 1}, "shares_of_the_lowest_empty_state_percent": {"Sr 4d": 36, "La 5d": 32, "La 4f": 11, "O 2p": 7, "the rest": 14}}, "ground_state": {"method": "r²SCAN", "program": "our DFT code", "energy_above_hull_meV_per_atom": 41, "magnetic_order": "none"}, "run_times": {"this_property": ["Our DFT code, r²SCAN single point with density of states, 2 runs (18 atoms, 80 k-points, 640-point k-mesh for the density of states): 24 to 25 s each on 16 vCPUs (AMD EPYC).", "Of these, the runs added for the analysis of the shells (methods run: r²SCAN) used 6.7 vCPU-minutes.", "Of these, the runs added for the analysis of the band edges (methods run: r²SCAN) used 6.4 vCPU-minutes.", "A calculation may also rest on runs that weren't added for it."]}}